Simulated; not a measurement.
{"formula": "Ba8ZrTi7O24", "space_group": "I4mm", "property": "lattice thermal conductivity", "of": {"temperature_K": 300}, "method": {"name": "harmonic phonons by finite displacements in r²SCAN", "program": "Our DFT code for the forces and phonopy 4.13 for the interpolation, with our own scripts for the force constants and sums", "known_error": "In our tests of r²SCAN, 11 of 136 crystals with a measured structure had an imaginary mode, and in 7 crystals whose lowest mode was at 20i to 73i cm⁻¹, VASP's lay within 9 cm⁻¹ of it."}, "notes": ["The remaining notes are on the crystal's structure and ground state.", "The gap in r²SCAN is typically 20 to 30% too narrow, by our tests."], "structure": {"cell": {"a": 8.01, "c": 16.438}, "sites": [["Ba", "8c", 0.2455, 0.2455, 0], ["Ba", "8c", 0.2481, 0.2481, 0.2528], ["Zr", "2a", 0, 0, 0.6266], ["Ti", "2a", 0, 0, 0.1312], ["Ti", "2a", 0, 0, 0.3795], ["Ti", "2a", 0, 0, 0.8773], ["Ti", "4b", 0, 0.5, 0.1321], ["Ti", "4b", 0, 0.5, 0.381], ["O", "2a", 0, 0, 0.2433], ["O", "2a", 0, 0, 0.4918], ["O", "2a", 0, 0, 0.7503], ["O", "2a", 0, 0, 0.9914], ["O", "4b", 0, 0.5, 0.2431], ["O", "4b", 0, 0.5, 0.4911], ["O", "8d", 0.2487, 0, 0.1222], ["O", "8d", 0.2489, 0, 0.3712], ["O", "8d", 0.2512, 0, 0.8719], ["O", "8d", 0.2592, 0, 0.6199]], "relaxed_in": "r²SCAN", "starting_structure": "an ordered model of a disordered alloy, made by putting other elements into a structure from the Materials Project or the Crystallography Open Database and relaxing it with the learned potential PET-OMat"}, "values": {"conductivity_W_per_m_K": null}, "ground_state": {"method": "r²SCAN", "program": "our DFT code", "energy_above_hull_meV_per_atom": 5, "magnetic_order": "none"}, "notes_on_the_results": {"notes": ["No conductivity was calculated, since the Boltzmann equation needs every phonon to be real.", "There are imaginary modes at 3 of the 4 wavevectors that were calculated. The lowest calculated mode is 181i cm⁻¹ at Γ. It has 52% of its kinetic energy on Ti and 48% on O, and moves the atoms mostly perpendicular to c. So the crystal would distort at 0 K, unless zero-point motion prevents it. Heat can make such a structure stable, which harmonic phonons can't show."]}, "run_times": {"this_property": ["Our DFT code, r²SCAN single point, 181 runs: from 27 s (40 atoms, 4×4×4 k-mesh) to 2.2 min (80 atoms, 32 k-points) on 16 vCPUs (AMD EPYC), summing to 4.0 h.", "Our DFT code, r²SCAN DFPT permittivity and Born charges with their ground state (40 atoms, 32 k-points, 32-point k-mesh for the density and further k-points of its own for the field's response): 51 s on 16 vCPUs (AMD EPYC).", "phonopy, phonon spectrum and thermal properties from given force constants (40 atoms): 12 s on 4 vCPUs (AMD EPYC).", "phonopy, phonon density of states from given force constants (40 atoms): 5 s on 4 vCPUs (AMD EPYC).", "Together these used 65 vCPU-hours."]}}